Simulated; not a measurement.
{"film": "amorphous In–Ga–Zn oxide (In:Ga:Zn = 2:1:2)", "defect": "one N in place of an O", "series": "N atoms in place of O in amorphous In–Ga–Zn oxide (In:Ga:Zn = 2:1:2), from site to site", "method": "Plane-wave PAW DFT in our DFT code, at the one k-point (¼, ¼, ¼) and at the film's own fixed lattice. r²SCAN found the structures, with the middle of a smooth cutoff at 330 eV in the searches and then at 540 eV. HSE06, DD-PBE0 and HISS are single points at those structures, at 510 eV. DD-PBE0 has 1/ε∞ = 0.265 of exact exchange, by the film's calculated ε∞, and HISS is a double range-separated hybrid. An even number of electrons was relaxed without spin, and then tested for a lower magnetic state in r²SCAN, but not in the hybrids. \"HSE06, relaxed\" is no single point, but has each structure converged again in HSE06. At each charge DFT relaxed starting structures about the site. Where a first round of those gave a form of the wanted sort, with an even number of electrons, a learned potential proposed more. The lowest form of that sort was taken, which needn't be the lowest in the cell. Where hops were searched, it then settled, step by step, into any lower minimum that it reaches with its charge kept, either over less than 0.2 eV or, if that minimum is no hop away, by a way no higher than its lowest hop. The film wasn't annealed about it. At −1 it's the ion N³⁻ at the chosen O's site, or within 2.5 Å of it. At 0 that N has one hole, and at +1 it's bonded to a neighbouring O, wherever the two then lie. A lone N with two holes, or one that is bonded to several O, wasn't searched. A single hole counts as trapped if two atoms have at least 0.45 of its spin in r²SCAN, by Hirshfeld's moments. r²SCAN tends to spread a hole, and to distort the film too little about it. It may find none where a hybrid would, and the hybrids' single points may bind one too weakly. That, or a missed form, would make the correlation energy U too low. A formation energy has the Fermi level at the same method's conduction edge, counts N from ½N₂ and O from ½O₂ at rest, and has Kumagai and Oba's correction for a charge's images. A level (q/q′) is the Fermi level at which those charges' lowest forms tie. Unless they say otherwise, levels are counted from the same method's conduction edge in the perfect cell, with its atoms at rest, so a positive one is in the band. The valence edge is that cell's highest filled level, and a level under it means that the holes would rather be in the band. Two charges' forms may lie at different places, and what is calculated from both then includes the energy of that move. The edges are from a 2×2×2 mesh through Γ. Electrons that spread over more than a quarter of the atoms are the band's, and give no value. Atoms' charges and spins, lengths and harmonic wavenumbers are r²SCAN's, the last with all but the defect's own atoms held. A free energy adds the ideal gases, those atoms' modes and an O₂'s spin states, less the chosen O's three modes for each O of the film that those atoms include or replace, and no other change in the film's vibrations or edges. To see whether the glass itself had relaxed, each of r²SCAN's forms was undone and relaxed, which can miss a gain. A form one hop away wasn't, and may include one. It's the end of a hop that was recorded, and others may end lower. In, Ga and Zn count as bonded to O, F or N within 2.65, 2.35 and 2.5 Å, and to Cl within 0.35 more. Two anions are bonded within 2.1 Å, or 2.3 with Cl. A metal's count of O leaves out an added O₂. Its bond to O is broken or made if it passes that length by 0.15 Å on both sides. Coordinates are in Å from the middle of the defect's anions, or from the O that has most of a lone hole, as are a form's distances to the chosen site and to other forms. The film's change leaves out any atom that is added or taken out, with its bonds.", "film's_making": "The film is modelled by 7 cubic, periodic and stoichiometric cells of 161 atoms, with no surface and no hydrogen of their own. A learned potential cooled each from a melt, at 10 K/ps from 1,900 to 700 K, at no pressure. 1 more of this film's cells was dropped for beginning to crystallise. r²SCAN relaxed the cells to zero pressure, though a cube keeps a shear stress of about 1 GPa, and aged them: it put a vacancy (neutral, and +2) or a proton at each O, or a hydride beside each metal atom, relaxed, undid that and relaxed again, and kept any form that was over 0.04 eV lower with no O–O or metal–metal bond. A wider search can still find lower ones. A sputtered or ALD film isn't made so, and its structure may differ.", "known_errors": "At 30 sites of ten such defects in three compositions, r²SCAN's search was repeated with up to twice the starts and other random shakes. Of their 55 forms, 51 kept their energy within 0.05 eV. The other four differed by 0.3 to 0.5 eV (20 to 35% of r²SCAN's mean gap), two each way, so a search can miss a lower form. In cells four times as large, relaxed again in r²SCAN at the lower cutoff and with no new search, 55 formation energies moved by 0.13 eV, and 39 levels by 0.12 (root mean squares; both about 9% of that gap). Those of charged added O, of two holes and of two trapped electrons moved by up to 0.5. At the same structures, 16 r²SCAN levels differed in VASP by 0.04 eV, and 47 formation energies by 0.08 (root mean squares; 3 and 6% of that gap). From each method's conduction edge, 27 two-electron levels of added O, and of N, F or Cl in an O's place, lay on average 0.60 eV higher in r²SCAN than in the RPA with G₀W₀'s edge, and 0.42 higher in HSE06 (20 and 14% of G₀W₀'s gap). DD-PBE0's and HISS's differed from the RPA's by 2 and 4% of it (root mean squares).", "lab_check": "No energy or level of this defect in an amorphous film was compared with a measurement, so those and their trends with composition are unchecked. In crystals, the enthalpies of making Zn₃N₂, GaN and InN from their metals' oxides and N₂, with O₂ given off, were compared with measured ones, at 298 K and with r²SCAN's harmonic modes. HSE06's were 8% too low (0.39 eV for each N; a root mean square), which misses our bar of 0.2 eV, DD-PBE0's 8%, r²SCAN's 6% and HISS's 3%. HSE06's changes between metals were off by 22% of the measured changes, within our bar of 50%. In crystalline ZnO, the (0/−1) level's depth under the conduction edge was compared with a measured optical threshold. HSE06's was 45% too shallow (0.95 eV), which misses our bar of 0.3 eV, r²SCAN's 72%, DD-PBE0's 30% and HISS's 27%, though a threshold can overstate a level's depth. There HSE06 puts most of the neutral form's hole on N, as is observed. The level's change between oxides is unchecked. HSE06's gap of amorphous InGaZnO₄ is 21% under measured ones, and DD-PBE0's and HISS's are 8 to 9% over.", "cell": {"atoms": "In28 Ga14 Zn28 O91", "side_Å": 12.74, "film's_density_g/cm³": 6.03}, "site": "cell 1, site 93 (In3Zn), an O that was chosen at random, apart from its cell's others", "that_O_in_the_perfect_film": {"its_metals_(and_how_many_O_each_has)": "Zn at 1.96 Å (4 O), In at 2.10 Å (5 O), In at 2.18 Å (6 O), In at 2.33 Å (5 O)", "Bader_charge_e": -1.3, "electron's_potential_energy_over_the_mean_at_O_eV": 0.31, "atoms_within_3.5_Å_of_it_xyz": "O 0.00 0.00 0.00; Zn -0.95 0.39 1.67; In 1.83 -0.51 0.90; In -0.26 -0.77 -2.02; In -0.53 2.15 -0.72; O -1.82 0.75 -1.73; O -0.48 2.32 1.39; O 1.23 0.56 -2.64; O 2.46 1.57 0.62; O 1.15 -2.48 1.23; O -2.85 0.40 1.18; In -3.06 -0.75 -0.51; O 3.06 -0.97 -0.65; O 0.74 -2.64 -1.96; Zn 1.38 2.31 2.09; O 1.73 -0.06 2.97; O -2.05 -2.06 -1.88"}, "cell's_gap_eV": {"r²SCAN": 1.28, "HSE06": 2.4, "DD-PBE0": 3.24, "HISS": 3.3, "HSE06, relaxed": 2.45}, "calculated_static_permittivity_in_the_correction": 13.2, "charges": [{"charge": "+1", "starting_structures": "33", "it_is": "N bonded to an O", "bonds": ["O–N at 1.510 Å"], "its_anions": [{"atom": "O", "its_metals_(and_how_many_O_each_has)": "Ga at 1.92 Å (4 O), Zn at 2.01 Å (4 O)", "Bader_charge_e": -0.91}, {"atom": "N", "its_metals_(and_how_many_O_each_has)": "Zn at 1.98 Å (3 O), In at 2.13 Å (4 O), In at 2.24 Å (5 O)", "Bader_charge_e": -0.87}], "from_the_chosen_site_Å": 1.92, "film's_change": {"furthest_move": "O by 1.05 Å", "move_over_0.5_Å": "5 O, 2 In and 1 Zn", "bonds_broken": "4 In–O and 2 Zn–O", "bonds_made": "2 In–O and 1 Zn–O"}, "atoms_within_3.5_Å_xyz": "O 0.35 -0.62 0.26; N -0.35 0.62 -0.26; Ga 0.61 -1.85 -1.18; In 1.34 1.91 -0.14; Zn -1.28 1.84 0.98; Zn 0.37 -1.37 2.13; In -0.68 0.77 -2.48; O 0.69 -0.84 -2.71; O -0.84 -2.94 -0.93; O 1.39 2.16 1.96; O 2.83 1.02 -1.20; O -1.55 1.07 2.76; O -1.50 -2.00 2.37; Zn -2.76 -0.27 2.05; O 2.38 -2.37 -0.81; O -0.40 3.46 0.20", "its_own_atoms'_wavenumbers_cm⁻¹": [813, 612, 504, 482, 355, 213], "highest_filled_Kohn–Sham_level,_where_it's_over_the_valence_edge_and_lies_at_the_defect,_from_the_conduction_edge_eV": {"r²SCAN": -0.63, "HSE06": -1.58, "DD-PBE0": -2.41, "HISS": -2.44, "HSE06, relaxed": -1.5}, "formation_energy_eV": {"r²SCAN": 4.75, "HSE06": 4.83, "DD-PBE0": 5.23, "HISS": 5.49, "HSE06, relaxed": 4.83}, "of_which_the_images'_correction_in_r²SCAN_eV": 0.08, "to_add_for_a_free_energy_eV": {"against": "1 bar of N₂ and 0.2 bar of O₂"}}, {"charge": "0", "starting_structures": "7, of which 1 shared their charge with a band, or had no bond to hold it", "its_anions": [{"atom": "N", "its_metals_(and_how_many_O_each_has)": "Zn at 1.93 Å (3 O), In at 2.14 Å (4 O), In at 2.16 Å (5 O)", "Bader_charge_e": -1.18, "spin": 0.77}], "atoms_with_at_least_0.1_of_the_hole's_spin": [{"atom": "N", "its_metals_(and_how_many_O_each_has)": "Zn at 1.93 Å (3 O), In at 2.14 Å (4 O), In at 2.16 Å (5 O)", "Bader_charge_e": -1.18, "spin": 0.77, "is_the_defect's_own_atom": true}], "from_the_chosen_site_Å": 0.63, "film's_change": {"furthest_move": "In by 0.26 Å"}, "atoms_within_3.5_Å_xyz": "N 0.00 0.00 0.00; Zn -0.82 0.90 1.49; In 1.99 0.02 0.78; In -0.03 -0.23 -2.15; O -1.52 1.37 -1.83; O 1.52 -2.05 1.12; In -2.78 -0.19 -0.62; O -0.26 2.76 1.08; O -2.75 0.98 1.07; O -1.86 -1.47 -2.07; In -0.43 2.97 -0.97; O 0.95 -2.13 -2.14; Ga 1.28 -2.88 -0.50; O 1.43 1.16 -2.73; O -0.98 -0.06 3.16; O 3.24 -0.41 -0.79; O -2.75 -1.82 0.76; O 2.65 2.10 0.48; O 1.95 0.44 2.85", "formation_energy_eV": {"r²SCAN": 4.71, "HSE06": 4.75, "DD-PBE0": 4.75, "HISS": 4.82, "HSE06, relaxed": 4.74}}, {"charge": "−1", "starting_structures": "25", "it_is": "a nitride ion", "its_anions": [{"atom": "N", "its_metals_(and_how_many_O_each_has)": "Ga at 1.93 Å (3 O), Zn at 1.95 Å (3 O), In at 2.15 Å (4 O), In at 2.17 Å (5 O)", "Bader_charge_e": -1.58}], "from_the_chosen_site_Å": 1.12, "film's_change": {"furthest_move": "Ga by 0.78 Å", "move_over_0.5_Å": "1 Ga, 1 O and 1 Zn", "bonds_broken": "1 Ga–O and 2 Zn–O", "bonds_made": "1 Ga–O and 1 Zn–O"}, "atoms_within_3.5_Å_xyz": "N 0.00 0.00 0.00; Ga 0.56 -1.83 -0.21; Zn -0.88 1.21 1.25; In 1.91 0.51 0.82; In -0.18 0.27 -2.14; O 1.69 -1.78 1.31; O 0.73 -1.69 -2.14; O -1.67 1.84 -1.86; O -2.06 -0.98 -2.11; In -3.04 0.24 -0.69; O -0.40 3.11 0.91; O -1.08 0.45 3.07; O 3.22 0.14 -0.72; O -2.82 1.43 0.97; O -2.98 -1.33 0.75; Zn -2.21 -0.94 2.41; O 1.32 1.63 -2.72; O -0.33 -3.47 -0.31", "its_own_atoms'_wavenumbers_cm⁻¹": [675, 569, 423], "highest_filled_Kohn–Sham_level,_where_it's_over_the_valence_edge_and_lies_at_the_defect,_from_the_conduction_edge_eV": {"r²SCAN": -0.76, "HSE06": -1.69, "DD-PBE0": -2.51, "HISS": -2.49, "HSE06, relaxed": -1.74}, "formation_energy_eV": {"r²SCAN": 4.49, "HSE06": 4.23, "DD-PBE0": 3.89, "HISS": 4.08, "HSE06, relaxed": 4.19}, "of_which_the_images'_correction_in_r²SCAN_eV": 0.1, "to_add_for_a_free_energy_eV": {"against": "1 bar of N₂ and 0.2 bar of O₂", "100 °C": -0.05}}], "between_the_charges'_forms_in_r²SCAN_Å": {"+1 and 0": 1.4, "+1 and −1": 0.9, "0 and −1": 0.5}, "levels_from_the_conduction_edge_eV": {"(+1/−1)": {"r²SCAN": -0.13, "HSE06": -0.3, "DD-PBE0": -0.67, "HISS": -0.7, "HSE06, relaxed": -0.32}, "(+1/0)": {"r²SCAN": -0.04, "HSE06": -0.09, "DD-PBE0": -0.47, "HISS": -0.68, "HSE06, relaxed": -0.09}, "(0/−1)": {"r²SCAN": -0.22, "HSE06": -0.52, "DD-PBE0": -0.86, "HISS": -0.73, "HSE06, relaxed": -0.56}}, "those_levels_over_the_valence_edge_eV": {"(+1/−1)": {"r²SCAN": 1.15, "HSE06": 2.1, "DD-PBE0": 2.57, "HISS": 2.59, "HSE06, relaxed": 2.13}, "(+1/0)": {"r²SCAN": 1.24, "HSE06": 2.31, "DD-PBE0": 2.77, "HISS": 2.62, "HSE06, relaxed": 2.36}, "(0/−1)": {"r²SCAN": 1.06, "HSE06": 1.88, "DD-PBE0": 2.37, "HISS": 2.56, "HSE06, relaxed": 1.89}}, "correlation_energy_U,_the_second_electron's_level_less_the_first's_eV": {"r²SCAN": -0.17, "HSE06": -0.43, "DD-PBE0": -0.39, "HISS": -0.06, "HSE06, relaxed": -0.47}, "stablest_of_these_charges_at_the_conduction_edge,_before_any_hop": {"r²SCAN": "−1", "HSE06": "−1", "DD-PBE0": "−1", "HISS": "−1", "HSE06, relaxed": "−1"}, "those_methods_agree_on_it": true, "repeats": [{"method": "Exact exchange with RPA correlation in our DFT code, on r²SCAN's orbitals, with a screening cutoff of 200 eV and at the same k-point and structures. The program warns of so coarse a mesh, but in one InGaZnO₄ cell a 2×2×2 one moved a level and two barriers of vacancies or H by under 0.01 eV (about 1% of a barrier). The gap and the edge are G₀W₀'s, on r²SCAN, with a 2×2×2 mesh and a screening cutoff of 100 eV, and the images' correction is r²SCAN's.", "cell's_gap_eV": 2.78, "level_(+1/−1)_from_the_conduction_edge_eV": -0.68}], "notes": ["At charge +1, the film doesn't go back once the defect is undone, but in r²SCAN stays 0.12 eV over where it began."], "note_on_the_runs": "A run of rough relaxations has up to four, with the time of all and the steps of the longest.", "run_times": ["rough r²SCAN relaxations of a search, in our DFT code, 32 runs (161 atoms): 124 to 1,306 s each on 4 vCPUs (AMD EPYC, Intel Xeon).", "relaxations with a learned potential, and not DFT, 2 runs (161 atoms): 6 to 7 s each on one shared H100.", "r²SCAN relaxation and single point, in our DFT code, 4 runs (161 atoms): 179 to 263 s each on 8 vCPUs (AMD EPYC, Intel Xeon).", "single points in HSE06, DD-PBE0, HISS, with the search for lower states, in our DFT code, 3 runs (161 atoms): 54 to 93 s each on one H100.", "HSE06 relaxation and single point, in our DFT code, 3 runs (161 atoms): 22 to 57 s each on one H100.", "r²SCAN force constants by finite differences, in our DFT code, 3 runs (161 atoms): 380 to 504 s each on 8 vCPUs (AMD EPYC, Intel Xeon).", "the molecule N₂ in each method, with its modes, in our DFT code (2 atoms): 119 s on 8 vCPUs (AMD EPYC).", "the molecule O₂ in each method, in our DFT code (2 atoms): 48 s on one H200.", "single point with r²SCAN, then GW, in our DFT code (161 atoms): 41 s on one H100.", "single point with r²SCAN, then the RPA, in our DFT code, 2 runs (161 atoms): 89 to 92 s each on one H100.", "rough r²SCAN relaxations of a search, in our DFT code (161 atoms): 8 s on one H200.", "r²SCAN relaxation and single point, in our DFT code (161 atoms): 17 s on one H200.", "single points in HSE06, DD-PBE0, HISS, with the search for lower states, in our DFT code (161 atoms): 44 s on one H200.", "HSE06 relaxation and single point, in our DFT code (161 atoms): 26 s on one H200.", "single points in r²SCAN, HSE06, DD-PBE0, HISS, with the search for lower states, in our DFT code (161 atoms): 134 s on one H200.", "single points in HSE06, with the search for lower states, in our DFT code (161 atoms): 34 s on one H200."]}